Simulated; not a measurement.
{"property": "adsorption energy", "adsorbate": "W(NtBu)2(NMe2)2", "adsorbate_name": "bis(tert-butylimido)bis(dimethylamido)tungsten", "adsorbate_formula": "C12H30N4W", "surface": "Ru(0001), with a full layer of H in fcc hollows", "series": ["Adsorption of compounds of W on Ru(0001), with a full layer of H in fcc hollows, changing the ligands", "Adsorption of W(NtBu)2(NMe2)2 on Ru(0001), changing how the surface is ended"], "definition": "The energy of the slab with one adsorbate, less those of the relaxed clean slab and the free adsorbate, so that a negative one means binding. It has no zero-point, thermal or spin–orbit term.", "method": "Plane-wave PAW DFT, with a dipole correction and Gaussian smearing of 0.2 eV, extrapolated to none. r²SCAN+rVV10 relaxed the slabs at a cutoff of 570 eV with a shifted 2×2 mesh, and their energies are single points with a shifted 3×3 mesh. rev-vdW-DF2 and vdW-DF2 each relaxed the lowest structure and its references again, with no search of its own (so a looser form may be lower in it) and with the slab scaled to its own lattice, at 510 eV (570 for vdW-DF2). The free adsorbate is in a box, at Γ with 0.01 eV of smearing, relaxed from a conformer that the learned potential OrbMol chose. The DFT code's cutoffs are the middle of a smooth edge, and its single points have its search for lower electronic states. The slab's runs have no spin, and that with the adsorbate was tested for a magnetic state.", "slab": "The slab was cut from the bulk crystal, with 4 atomic layers. The lowest 2 are held at the bulk's places. Its pattern was then repeated in a wider cell. Its cell has 100 Ru and 25 H, and one adsorbate on one side, which is 0.63 per nm².", "search": "The learned potential PET-MAD with D3 and another learned potential proposed poses from 240 starts and 48 further moves. DFT took a few steps in 10 trials, and went on to relax 4. The search was for the whole molecule, and didn't look for its reactions, whose products may lie much lower. Starts were put in contact, so a barrier may lie between the gas and a structure here.", "known_errors": "This sort of face wasn't checked against measurements. On others r²SCAN+rVV10 mostly bound small adsorbates too strongly, with mean errors of 23% for atoms, radicals and CO on bare metals, 31% for other molecules there and 41% on bare conducting compounds. Against the RPA on its own structures, on Cu, Ru, Mo and TiN, r²SCAN+rVV10 bound molecules more strongly by 0.42 eV on average (44%, in 38 cases), and atoms and radicals by 0.45 eV (12%, in 17). rev-vdW-DF2 did so by 21% and 13%. In 70 random cases, two searches that were at least as thorough as this one differed by over 0.05 eV in five (by up to 1.2 eV, or about 50%), and in a sixth only one of them found a minimum with the molecule whole. So a lower structure is missed in a few per cent or more. In 25 cases, 1.3 to 2 times the area moved the energy by 0.02 eV on average (1%), and 0.19 at most. On ten metallic faces two more held layers moved CO's and O's energies by 0.06 eV on average (2%), and by 0.13 at most.", "adsorption_energy_eV": {"r²SCAN+rVV10": -1.01, "rev-vdW-DF2": -0.84, "vdW-DF2": -0.84}, "agreement": "The 3 functionals agree on the sign. They span 0.17 eV, or 17% of r²SCAN+rVV10's value.", "log10_of_the_desorption_rate_per_s": {"about": "Only an estimate, which takes the binding energy for the barrier. Its prefactor of 1e16 per second is assumed, and could be off by two or three powers of ten. Each 0.1 eV of error in the energy is about another, and r²SCAN+rVV10 mostly binds too strongly, so the true rate is probably higher, and may lie outside the range. A reaction may come first.", "150 °C": {"r²SCAN+rVV10": 4, "range_over_the_functionals": [4, 6]}, "300 °C": {"r²SCAN+rVV10": 7, "range_over_the_functionals": [7, 9]}}, "in_r²SCAN+rVV10": {"geometry": {"about": "A bond here is a distance within 0.4 Å of the sum of two covalent radii, or 0.3 Å with H.", "binding": "No atom of it is within bonding distance of the surface, and it has no ordinary hydrogen bond.", "pair_that_comes_nearest_to_a_bond_ang": {"adsorbate H to surface Ru": 2.92}, "height_of_its_lowest_C_over_the_outermost_Ru_ang": 3.9, "largest_move_in_the_slab_but_for_H_ang": {"Ru": 0.0}, "shortest_distance_to_its_periodic_images_ang": 5.4}, "parts_of_the_energy_eV": {"straining_the_slab": 0.0, "straining_the_adsorbate": 0.02, "between_its_periodic_images_without_the_slab": -0.01, "joining_the_two_in_those_shapes": -1.02}, "rVV10's_term_within_the_whole_eV": -0.85, "bader_charges_e": {"net_on_the_adsorbate's_atoms": 0.08}, "dipole_of_the_free_adsorbate_debye": 0.48, "work_function_clean_and_covered_eV": [5.08, 4.5], "d_band_centre_of_the_clean_site_from_the_fermi_level_eV": {"Ru": -1.81}, "structure": {"about": "In Å, from the slab's nearest atom, with z along the outward normal.", "cell_ang": [[13.485, 0.0, 0.0], [-6.743, 11.678, 0.0], [0.0, 0.0, 31.0]], "adsorbate": ["W -2.22 -0.12 4.53", "C -3.42 -3.63 2.94", "C -4.11 -2.56 3.79", "C -4.69 -3.20 5.06", "C -5.23 -1.89 2.99", "N -3.13 -1.59 4.17", "H -2.64 -4.13 3.51", "H -2.96 -3.17 2.06", "H -4.14 -4.38 2.59", "H -5.16 -2.44 5.68", "H -5.44 -3.95 4.80", "H -3.90 -3.68 5.64", "H -4.82 -1.38 2.12", "H -5.75 -1.15 3.60", "H -5.96 -2.63 2.64", "C -4.38 3.23 5.02", "C -3.86 2.48 3.78", "C -5.04 1.90 3.00", "C -3.07 3.45 2.89", "N -2.98 1.44 4.20", "H -4.91 2.54 5.68", "H -3.54 3.66 5.57", "H -5.05 4.03 4.72", "H -4.68 1.30 2.16", "H -5.64 1.25 3.65", "H -5.69 2.69 2.61", "H -2.24 3.89 3.44", "H -3.71 4.25 2.51", "H -2.66 2.91 2.03", "C -1.70 1.03 7.30", "N -1.84 -0.14 6.46", "C -1.67 -1.37 7.22", "H -0.70 1.08 7.75", "H -1.87 1.94 6.71", "H -2.43 1.01 8.12", "H -0.67 -1.41 7.68", "H -1.79 -2.24 6.58", "H -2.41 -1.42 8.04", "C 0.05 -1.43 2.99", "N -0.56 -0.21 3.47", "C 0.25 0.96 3.16", "H -0.57 -2.29 3.22", "H 1.05 -1.58 3.43", "H 0.18 -1.38 1.89", "H -0.26 1.87 3.46", "H 0.44 1.01 2.08", "H 1.22 0.91 3.66"], "nearest_atoms_of_the_slab": ["H 0.00 0.00 0.00", "H 1.37 -2.35 0.01", "H -4.03 -2.34 0.00", "H -4.04 2.33 0.00", "H -1.33 2.32 0.01", "H -2.68 -4.69 0.01", "H -5.39 0.00 0.01", "H -1.35 -2.35 0.02", "H 1.36 2.33 0.02", "H -2.69 4.67 0.01", "H -6.74 -2.35 0.01", "H -6.73 2.32 0.02", "H -5.39 -4.68 0.02", "Ru 0.01 -1.57 -1.01", "H -5.38 4.66 0.02", "Ru -2.69 3.10 -1.02", "Ru -5.38 -1.57 -1.02", "H -2.69 -0.01 0.03", "H 2.71 -0.01 0.02", "Ru 1.36 0.77 -1.02", "Ru -4.03 0.77 -1.02", "Ru -4.04 -3.90 -1.02", "Ru -2.69 -1.56 -1.02", "Ru -1.34 -3.90 -1.02", "Ru -1.34 0.77 -1.02", "Ru -5.38 3.11 -1.02", "H -4.04 -7.01 0.02", "H -4.04 7.00 0.02"]}}, "as_the_other_functionals_relaxed_it": {"rev-vdW-DF2": {"lattice_longer_by_percent": 0.5, "distance_from_its_H_to_Ru_ang": 2.96}, "vdW-DF2": {"lattice_longer_by_percent": 3.6, "distance_from_its_H_to_Ru_ang": 3.16}}, "orbital_levels_from_the_vacuum_eV": {"about": "An empty level within 1.2 eV of the vacuum is left out.", "r²SCAN+rVV10": {"free_adsorbate": {"highest_filled": -4.67}}}, "runs_below": "They are those on the slab with its adsorbate, and any that ran out of memory. The references' had like inputs, and are left out with their warnings. The first steps were stopped after six on purpose, which the DFT code can call a failure.", "run_times": ["relaxations with a learned potential, and not DFT (172 atoms): 63 s on one shared H100.", "search for poses with the learned potential PET-MAD-S 1.6.0 and D3 (172 atoms): 2,535 s on 16 vCPUs (Intel Xeon).", "run in the DFT code that needed more memory, 10 runs: 147 to 466 s each on 8 vCPUs (AMD EPYC, Intel Xeon).", "r²SCAN+rVV10 first steps from several poses in the DFT code, 3 runs (172 atoms): 823 to 8,592 s each on 16 vCPUs (Intel Xeon).", "r²SCAN+rVV10 relaxation, 4 runs (172 atoms): 139 to 592 s each on 16 vCPUs (AMD EPYC, Intel Xeon).", "r²SCAN+rVV10 single point, 3 runs (172 atoms): 635 to 3,175 s each on 32 vCPUs (Intel Xeon).", "rev-vdW-DF2 relaxation (172 atoms): 651 s on 16 vCPUs (Intel Xeon).", "rev-vdW-DF2 single point (172 atoms): 136 s on 32 vCPUs (AMD EPYC).", "vdW-DF2 relaxation (172 atoms): 886 s on 16 vCPUs (Intel Xeon).", "vdW-DF2 single point (172 atoms): 253 s on 32 vCPUs (Intel Xeon)."]}